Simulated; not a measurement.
{"formula": "LaAlGe", "space_group": "I4_1md", "property": "dilute substitutional solute", "of": {"solute": "Ga"}, "method": {"name": "r²SCAN supercell, relaxed in a fixed cell and corrected for its strain", "program": "dft", "known_error": "In pure non-magnetic metals, plain r²SCAN missed 22 measured heats of solution by 0.13 eV on average and up to 0.5, 32 changes of volume by 0.6 Å³ and up to 3.8, with transition metals' the worst, and 18 bindings with a vacancy by 0.07 eV and up to 0.2, and all three heats at saturation were 0.3 to 0.7 eV too high; no compound was checked."}, "notes": ["One atom of Ga took the place of one of Ge or Al or La in a supercell of 54 atoms that repeats every 11.9 Å, and the atoms were relaxed in the fixed cell. Each of three unlike sites was calculated."], "caution": "Some of these results are doubtful; see the notes after them.", "values": {"replaces": "Ge", "heat_of_solution_from_its_element_eV": -1.05, "chemical_potential_of_the_replaced_atom_for_that_heat_from_its_element_eV": -1.18, "heat_of_solution_at_saturation_eV": -0.21, "change_of_volume_Å3_per_solute_atom": 2.4}, "structure": {"cell": {"a": 4.377, "c": 14.759}, "sites": [["La", "4a", 0, 0, 0], ["Al", "4a", 0, 0, 0.4167], ["Ge", "4a", 0, 0, 0.5837]], "relaxed_in": "r²SCAN", "starting_structure": "a measured one from the Crystallography Open Database"}, "ground_state": {"method": "r²SCAN", "program": "dft", "energy_above_hull_meV_per_atom": 0, "magnetic_order": "none"}, "notes_on_the_results": {"notes": ["Its heat of solution on Ge is −1.05 eV, counted from α-Ga (space group Cmce), so dissolving it gives off heat. That is for the growth of the host that favours the solute most, with a chemical potential, counted from the element at 0 K, of −1.18 eV for Ge, in equilibrium with solid La₃Al₂Ge₂ from our own calculations and solid LaAl₂ from the Materials Project. The heat would be −0.64 eV on Al and 1.12 eV on La, in the growth that favours each. So those differences needn't be site preferences. The Ga prefers the site of Ge to that of Al by 0.55 eV where the host is grown poorest in Ge, the site of Al to that of Ge by 0.04 eV where it is poorest in Al, and the site of Ge to that of Al by 0.09 eV where it is poorest in La. At saturation the heat on Ge is −0.21 eV, with chemical potentials, counted from the elements at 0 K, of −0.64 eV for Ga and −0.97 eV for Ge, in equilibrium with solid LaGaAl (structure by analogy). That heat depends on how stable solid LaGaAl really is, for which only a predicted structure was used. With little or no cost even then, it may dissolve far beyond the dilute limit, or form a compound that isn't listed.", "With the Ga on Ge, relaxing moves the nearest atoms: 3 Al by 0.02 Å inwards. The Ga stays on the site, and as nearest neighbours has 3 Al at 2.45 to 2.48 Å. By the cell's stress and the host's bulk modulus, each atom of Ga would swell the crystal by 2.4 Å³, or 10% of a mean atom's volume. This state has no moments, and no run started with one on the solute.", "On Al the Ga would change the volume by −0.9 Å³, and has 3 Ge at 2.47 to 2.52 Å. On La it would change the volume by −4.0 Å³, ends 1.18 Å off the site, and has 4 Al at 2.69 Å, 2 Ge at 2.90 Å and 1 La at 3.15 Å.", "No site between the atoms was calculated. Each cell was relaxed again after the Ga had been pushed 0.3 Å off its place, so that no symmetry could hold it. That lowered the cell's energy by 0.33 eV for the lone Ga on La, and the results above are for that form. A lower form may still have been missed. Zero-point motion and the entropy of vibrations are left out."]}, "run_times": {"this_property": ["Choice of a supercell: 2 s on 16 vCPUs (AMD EPYC).", "r²SCAN single point, 3 runs (6 atoms, 1,125 k-points): 16 to 19 s each on 4 vCPUs (AMD EPYC), summing to 51 s.", "r²SCAN single point, 4 runs (54 atoms, 5×5×5 k-mesh): 79 s to 4.5 min each on 16 vCPUs (AMD EPYC), summing to 9.6 min.", "r²SCAN relaxation in a fixed cell, 10 runs (54 atoms, 16 k-points): from 29 s (4 steps) to 95 s (8 steps) on 16 vCPUs (AMD EPYC), summing to 8.5 min.", "Together these used 4.9 vCPU-hours.", "Its runs, timed or not, include those on the perfect crystal, but not any shared ones behind its elements' energies and its competing phases."]}}